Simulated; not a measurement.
{"formula": "Ba5Nb4O15", "space_group": "P-3m1", "property": "relaxed structure and ground state", "method": {"name": "r²SCAN", "program": "VASP 6.6.1", "in_general": "The crystal is relaxed with density functional theory in VASP, a plane-wave PAW code, using r²SCAN, a meta-GGA functional, with spin. DFT starts from a learned potential's guess (PET-MAD or PET-OMat) where that lies near the starting structure, and from the starting structure too where the guess goes far. A few collinear magnetic orders are tried wherever a moment survives, and the relaxation keeps the starting symmetry unless such an order lowers it. All this is at 0 K, for perfectly ordered crystals, without zero-point energy, spin–orbit coupling, a Hubbard U or long-range dispersion forces. VASP gives the energies, forces and stresses, and our own optimiser moves the atoms and the cell, with the stress corrected for the finite cutoff."}, "structure": {"cell": {"a": 5.812, "c": 11.826}, "sites": [["Ba", "1a", 0, 0, 0], ["Ba", "2d", "1/3", "2/3", 0.2084], ["Ba", "2d", "1/3", "2/3", 0.5707], ["Nb", "2c", 0, 0, 0.3168], ["Nb", "2d", "1/3", "2/3", 0.8949], ["O", "3e", 0.5, 0, 0], ["O", "6i", 0.1634, 0.8366, 0.387], ["O", "6i", 0.1696, 0.8304, 0.8082]], "relaxed_in": "r²SCAN", "starting_structure": "a measured one from the Crystallography Open Database", "before_relaxation": {"space_group": "P-3m1", "cell": {"a": 5.795, "c": 11.788}, "sites": [["Ba", "1a", 0, 0, 0], ["Ba", "2d", "1/3", "2/3", 0.2086], ["Ba", "2d", "1/3", "2/3", 0.5728], ["Nb", "2c", 0, 0, 0.3187], ["Nb", "2d", "1/3", "2/3", 0.8959], ["O", "3e", 0.5, 0, 0], ["O", "6i", 0.163, 0.837, 0.3858], ["O", "6i", 0.1707, 0.8293, 0.8065]]}}, "values": {"volume_Å3_per_atom": 14.41, "density_g_per_cm3": 6.23, "formation_energy_eV_per_atom": -3.22, "cohesive_energy_eV_per_atom": 6.46, "band_gap_eV": 3.19, "least_direct_gap_eV": 3.21, "magnetic_order": "none"}, "measured": ["Measured at 298 K: a = 5.795 Å and c = 11.788 Å (Hojamberdiev et al., Dalton Transactions, 2016; COD 7039788). The relaxed volume is 0.9% larger. In the measured cell, the relaxed fractional coordinates put every atom within 0.03 Å of its measured place."], "notes_on_the_results": {"notes": ["Relaxed Ba₅Nb₄O₁₅: space group P-3m1, 24 atoms in the primitive cell, 14.41 Å³ per atom, 6.23 g/cm³", "Neighbours: Ba1 and Ba2 have 12 O at 2.72 to 2.98 Å [BaO₁₂ cuboctahedron]. Ba3 has 12 O (3 at 2.77, 6 at 2.95 and 3 at 3.26 Å) [BaO₁₂ anticuboctahedron]. Nb1 has 6 O (3 at 1.84 and 3 at 2.26 Å) [NbO₆ octahedron, uneven bonds, angles 82 to 101°]. Nb2 has 6 O (3 at 1.94 and 3 at 2.09 Å) [NbO₆ octahedron, angles 88 to 95°]. O1 has 2 Nb at 2.09 Å (180° apart) and 4 Ba (2 at 2.91 and 2 at 2.98 Å). O2 has 1 Nb at 1.84 Å and 4 Ba (1 at 2.72, 1 at 2.77 and 2 at 2.95 Å). O3 has 2 Nb at 1.94 and 2.26 Å (171° apart) and 4 Ba (1 at 2.84, 2 at 2.91 and 1 at 3.26 Å). The shortest Ba–Nb distance is 3.57 Å and Ba–Ba 3.75 Å.", "Formation energy: −3.220 eV per atom, from bcc Ba (space group Im-3m), bcc Nb (space group Im-3m) and O₂ molecules.", "Magnetism: no moments survive from a start with parallel spins.", "Band gap (r²SCAN): 3.19 eV, indirect, from A to Γ. At their nearest, the two edges' k-points lie 0.27 Å⁻¹ apart. The least direct gap is 3.21 eV, at Γ."]}, "run_times": {"this_calculation": ["VASP, r²SCAN single point (24 atoms, 36 k-points, spin-polarised, light settings): 12 min on 4 vCPUs (AMD EPYC).", "VASP, r²SCAN single point (24 atoms, 75 k-points): 3.1 min on 16 vCPUs (AMD EPYC).", "The learned potential PET-OMat, finite-difference Hessian to precondition DFT's relaxation (24 atoms): 14 s on 4 vCPUs (AMD EPYC).", "VASP, r²SCAN relaxation (24 atoms, 36 k-points, 2 steps): 2.0 min on 16 vCPUs (AMD EPYC).", "VASP, r²SCAN single point with band energies (24 atoms, 36 k-points, bands at 71 k-points): 10 min on 16 vCPUs (AMD EPYC).", "Together these used 4.8 vCPU-hours."]}}